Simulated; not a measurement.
{"formula": "Na3MnCr3S8", "space_group": "R-3m", "property": "magnetic ground state among collinear orders", "method": {"name": "r²SCAN", "program": "dft", "known_error": "On insulators without a U in our tests, it told rightly whether a magnet has a net moment or is an antiferromagnet in 124 of 135, missed measured ordered moments by 0.4 μB on average, and gave an order to 9 of 22 that really have none. Its competing phases and elements may have used any of our builds. Put on one zero, their energies agreed within 0.13 meV per atom in nine of ten, but about one magnetic run in fifty ended in another state."}, "notes": ["The moments are spins alone, and a site's is that within a sphere whose radius is about 0.4 of its atom's shortest bond.", "A label such as S1 counts that element's sites, in the structure's order."], "caution": "Some of these results are doubtful; see the notes after them.", "values": {"magnetic_order": "ferromagnetic", "kind_of_order_is_decided_in_this_method": false, "net_moment_μB_per_formula_unit": 12.0, "magnetisation_T": 0.5, "site_moments_μB": {"Mn": 3.2, "Cr": 2.77, "S1": -0.05, "S2": -0.08}, "list_of_orders": [{"order": "spins opposed in none of the Cr–Mn pairs at 3.52 Å, none of the Cr–Cr pairs at 3.52 Å and all of the Cr–Mn pairs at 6.87 Å", "energy_meV_per_magnetic_atom": -0.1}, {"order": "parallel spins", "energy_meV_per_magnetic_atom": 0}, {"order": "spins opposed in 1/3 of the Cr–Mn pairs at 3.52 Å, 1/3 of the Cr–Cr pairs at 3.52 Å and 1/6 of the Cr–Mn pairs at 6.87 Å", "energy_meV_per_magnetic_atom": 11.5}, {"order": "spins opposed in all of the Cr–Mn pairs at 3.52 Å, none of the Cr–Cr pairs at 3.52 Å and none of the Cr–Mn pairs at 6.87 Å", "energy_meV_per_magnetic_atom": 46}, {"order": "Cr opposed to Mn (spins opposed in all of the Cr–Mn pairs at 3.52 Å, none of the Cr–Cr pairs at 3.52 Å and all of the Cr–Mn pairs at 6.87 Å)", "energy_meV_per_magnetic_atom": 46}]}, "structure": {"cell": {"a": 7.044, "c": 19.684}, "sites": [["Na", "9d", 0.5, 0, 0.5], ["Mn", "3a", 0, 0, 0], ["Cr", "9e", 0.5, 0, 0], ["S", "6c", 0, 0, 0.2666], ["S", "18h", 0.1645, 0.8355, 0.0653]], "relaxed_in": "r²SCAN", "starting_structure": "a calculated one from the Alexandria database"}, "ground_state": {"method": "r²SCAN", "program": "dft", "energy_above_hull_meV_per_atom": 0}, "notes_on_the_results": {"notes": ["By their coarse meshes of k-points, the list's energies can be several meV off.", "The magnetic order is undecided, since the lowest states are too close to rank with confidence. One of them has opposed spins and no net moment, and the values are for another.", "No state is clearly lower than this one, of those found from ten collinear starts. The list's distances and energies, per Mn or Cr atom, are from rougher runs with fewer k-points, on the structure relaxed from parallel spins. With the full k-points, and relaxed only where that promised a gain, the best other state lies 0.1 meV per Mn or Cr atom lower. That is so slight that parallel spins are shown by convention. The gap depends on the order: in r²SCAN and on the same k-points, another state, with opposed spins and no net moment, has a gap that is 0.21 eV wider. The list leaves out further states, from +11.7 up.", "Without a U, the gap in r²SCAN of a compound with moments on an open d shell can be several times too narrow."]}}